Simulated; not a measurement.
{"formula": "BaAgIn2", "space_group": "R3m", "property": "electric field gradients and quadrupole couplings", "method": {"name": "r²SCAN", "program": "dft", "known_error": "In our tests on 74 crystals, 83 quadrupole couplings of various elements lay typically 10% from the measured ones, and within 25% four times in five, though small ones can be far off."}, "notes": ["The gradients are for atoms at rest. Vzz is the tensor's principal value of largest size. A coupling is the size of eQVzz/h, for the isotope's tabulated quadrupole moment Q (Stone, IAEA, INDC(NDS)-0833, 2021). A site's number counts its element's sites in the structure's order.", "Spin–orbit coupling is left out, which can move the gradients at and beside In. In our tests it moved some heavy elements' by next to nothing, and Bi's in Bi₂Se₃ by over half."], "caution": "Some of these results are doubtful; see the notes after them.", "values": {"sites": {"Ba": {"Vzz_1e21_V_per_m2": -4.8, "asymmetry": 0.0, "isotope": "137Ba", "quadrupole_coupling_size_MHz": 27.4, "highest_NQR_line_MHz": 13.7}, "Ag": {"Vzz_1e21_V_per_m2": 9.59, "asymmetry": 0.0}, "In1": {"Vzz_1e21_V_per_m2": 7.44, "asymmetry": 0.0, "Vzz_axis": "along c", "isotope": "115In", "quadrupole_coupling_size_MHz": 139, "highest_NQR_line_MHz": 23.1}, "In2": {"Vzz_1e21_V_per_m2": -0.43, "asymmetry": 0.0, "Vzz_axis": "along c", "isotope": "115In", "quadrupole_coupling_size_MHz": 8.11, "highest_NQR_line_MHz": 1.35}}}, "structure": {"cell": {"a": 4.801, "c": 18.738}, "sites": [["Ba", "3a", 0, 0, 0], ["Ag", "3a", 0, 0, 0.1862], ["In", "3a", 0, 0, 0.5374], ["In", "3a", 0, 0, 0.7914]], "relaxed_in": "r²SCAN", "starting_structure": "a calculated one from the Alexandria database"}, "ground_state": {"method": "r²SCAN", "program": "dft", "energy_above_hull_meV_per_atom": 84, "magnetic_order": "none"}, "notes_on_the_results": {"notes": ["By Löwdin's projections, In1's p orbital along the axis of Vzz holds 0.76 electrons, and the two across it 0.79 each on average; In2's p orbital along the axis of Vzz holds 0.74 electrons, and the two across it 0.71 each on average. These counts move charge from anions to cations, so they compare only between sites with like neighbours, and to about 0.03 electron. In our tests an imbalance of under 0.2 electron followed the gradient poorly.", "At Ba and Ag, a coarser mesh of k-points may change the gradient by up to a quarter, or by 0.04 × 10²¹ V/m² where it is small.", "The remaining notes are on the crystal's structure and ground state.", "Another structure of this formula, one from Alexandria in space group P2_1/m, lies 36 meV per atom below the crystal."]}, "run_times": {"this_property": ["r²SCAN single point with electric field gradients, 2 runs (4 atoms): 10 s (4,000 k-points) and 31 s (8,640 k-points) on 16 vCPUs.", "r²SCAN single point (4 atoms, 1,936 k-points): 57 s on 4 vCPUs (Intel Xeon).", "Together these used 15 vCPU-minutes."]}}